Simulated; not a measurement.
{"material": "amorphous Hf₆₂Si₃₈ oxynitride with 27% N", "nominal_atomic_percent": {"Hf": 22.45, "N": 17.22, "O": 46.57, "Si": 13.76}, "how_its_cells_were_made": "The learned potential PET-MAD-S 1.6 cooled 6 melts of about 101 atoms (starting temperature 4200 to 4500 K) at 92 to 98 K/ps, with its pressure corrected to DFT's, to 45% of their starting temperature, and then to 300 K in a few ps. VASP, in r²SCAN+rVV10 without spin, then relaxed each glass's atoms and volume at 0 K. Springs kept the hot anions from pairing. So fast a quench leaves more disorder than a real glass has, and the composition may really crystallise or unmix.", "cell": "Number 2 of 6. One cell's values scatter about the glass's.", "atoms_in_the_cell": {"Hf": 22, "N": 16, "O": 46, "Si": 13}, "structure": {"method": "A learned potential's quench, last relaxed in r²SCAN+rVV10 by our DFT code.", "cubic_cell_side_angstrom": 10.615, "positions_angstrom": {"Hf": [[7.07, 4.52, 1.58], [3.97, 2.55, 1.74], [8.98, 4.93, 9.1], [3.81, 5.45, 0.23], [2.32, 4.03, 4.99], [1.43, 2.86, 10.46], [3.4, 0.03, 6.06], [7.61, 0.72, 2.78], [10.6, 2.72, 6.88], [5.08, 2.48, 4.81], [1.91, 10.53, 8.94], [9.25, 8.18, 9.49], [1.62, 5.62, 8.47], [9.15, 7.58, 6.48], [5.74, 0.98, 8.62], [3.9, 7.42, 3.77], [10.0, 3.19, 3.19], [3.29, 2.71, 7.76], [10.34, 10.45, 4.75], [1.62, 7.81, 6.01], [8.75, 2.12, 0.1], [1.9, 8.12, 1.0]], "N": [[0.31, 8.97, 10.38], [6.0, 7.63, 3.55], [9.96, 0.84, 6.44], [7.25, 0.36, 7.35], [5.38, 2.88, 8.21], [10.49, 8.42, 5.16], [3.22, 2.05, 5.76], [5.33, 0.38, 5.44], [0.84, 9.72, 2.18], [3.75, 0.58, 8.1], [7.84, 3.88, 10.32], [7.81, 6.22, 5.36], [2.38, 4.1, 1.2], [6.79, 9.56, 1.89], [3.09, 6.45, 2.07], [9.3, 9.19, 7.75]], "O": [[8.03, 2.61, 2.06], [4.72, 7.21, 10.42], [9.06, 5.04, 2.32], [9.25, 1.23, 8.96], [6.52, 4.42, 3.62], [8.82, 3.7, 4.68], [6.83, 6.51, 1.33], [3.06, 6.69, 7.44], [3.32, 8.69, 5.23], [5.7, 1.73, 2.96], [3.2, 9.01, 2.6], [5.32, 9.88, 10.08], [0.31, 4.33, 9.42], [1.77, 10.59, 4.52], [2.88, 1.06, 2.47], [4.9, 8.31, 8.07], [0.58, 6.56, 1.87], [5.11, 6.9, 5.76], [5.6, 5.68, 7.96], [4.21, 4.24, 6.3], [7.9, 10.55, 4.61], [3.08, 4.36, 9.19], [1.66, 4.11, 6.96], [6.87, 1.0, 10.54], [1.04, 4.57, 3.39], [5.16, 4.12, 0.97], [2.98, 9.11, 10.04], [7.08, 8.63, 5.96], [8.75, 7.72, 2.36], [0.35, 6.73, 7.29], [9.41, 6.4, 0.06], [6.62, 3.78, 6.03], [9.65, 1.19, 3.4], [9.12, 0.23, 1.09], [0.63, 2.82, 4.95], [9.14, 3.86, 7.45], [10.44, 2.86, 1.1], [2.49, 6.23, 4.83], [8.5, 6.67, 8.26], [1.41, 1.94, 8.38], [2.05, 6.58, 10.17], [7.63, 8.98, 10.06], [3.76, 3.52, 3.61], [3.32, 2.0, 10.53], [1.82, 9.52, 7.24], [0.91, 0.82, 0.01]], "Si": [[4.66, 6.87, 7.33], [6.57, 7.31, 5.08], [2.21, 10.32, 2.95], [8.95, 0.23, 7.68], [1.78, 5.36, 2.18], [0.02, 10.29, 0.83], [6.81, 10.31, 5.84], [7.54, 4.63, 4.88], [4.48, 8.56, 9.63], [6.75, 9.99, 0.29], [5.57, 4.21, 7.22], [7.07, 7.87, 2.23], [9.54, 6.45, 1.69]]}}, "density": {"method": "The volume that VASP's r²SCAN+rVV10 gave after the learned potential's quench.", "known_error": "It was 4% from the measured density (root mean square) in 45 oxide glasses and dense films.", "g_per_cm3": 7.29}, "thermal_conductivity": {"method": "Calculated by the harmonic theory of Allen and Feldman, in r²SCAN+rVV10 without spin, by our plane-wave PAW DFT code. That relaxed the cell's atoms again at its volume, to 0.003 eV/Å, and found its force constants by perturbation theory, at 500 eV and Γ. They were interpolated to 4×4×4 wavevectors, with the long-ranged forces of the Born charges. A mode's diffusivity sums its couplings to the others by the heat flux, and we gave that sum's delta function a Gaussian's standard deviation of 1.4 meV, which is four spacings of the lower half of the modes. The modes have Bose–Einstein statistics, and the structure is frozen at every temperature. Anharmonicity, the long free paths of sound waves, any electrons' heat and a film's interfaces are left out.", "known_error": "It usually reads low, and it failed its check on films. For about 55 bulk oxide glasses at room temperature, it gave a median 0.8 of the measured value, and 0.65 to 1.1 for eight in ten. About a quarter of those were measured as diffusivities, which we multiplied by our own heat capacities. For 19 oxide and nitride films the median was 0.8 too, but that range was 0.5 to 1.6, and it predicted the changes between one laboratory's films no better than assuming none. In–Zn and In–Ga–Zn oxides read 0.45 to 0.75, and no oxide of Hf or Zr could be checked. Other temperatures are nearly unchecked, and the cold values can be much lower still, as Si₃N₄'s was at 100 K.", "at_300_k_w_per_m_k": 0.692, "along_x_y_and_z_at_300_k_w_per_m_k": [0.642, 0.718, 0.717], "by_temperature_w_per_m_k": {"100 K": 0.326, "150 K": 0.455, "200 K": 0.557, "250 K": 0.634, "300 K": 0.692, "400 K": 0.77, "500 K": 0.817, "600 K": 0.846}}, "dielectric_response": {"method": "Perturbation theory in r²SCAN+rVV10 by our DFT code, on a shifted 2×2×2 mesh, with the ions' part from the harmonic modes at Γ. One soft mode can dominate that part in a cell.", "known_error": "These weren't themselves checked against measurements. In 356 oxide cells both constants were a median 2% above those of a method in VASP, whose static constant erred by about 25% against measured oxides. That one was 1.6 to 1.8 times too high for five of nine films with much La or Zr, and only 0.4 to 0.6 of the four highest measured constants, those of Nb₂O₅, SrTa₂O₆, LaLuO₃ and a bismuth borate.", "electronic_dielectric_constant": 4.22, "static_dielectric_constant": 14.7, "mean_born_charges_e": {"Hf": 4.73, "N": -2.71, "O": -2.31, "Si": 3.51}}, "run_times": ["r²SCAN+rVV10 relaxation, perturbation theory with a field and Allen–Feldman sums in our DFT code (97 atoms): 708 s on 16 vCPUs (AMD EPYC)."]}